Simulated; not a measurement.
{"formula": "NaCa2Si3O8(OH)", "space_group": "P-1", "property": "band gap under pressure", "method": {"name": "r²SCAN, from cells of slightly less and more volume with the shape and atoms relaxed, at 0 K", "program": "dft", "known_error": "In our tests of r²SCAN on nine mostly stiff crystals without moments, the gap's dE/d ln V was on average 1.0 eV from the measured one and its dE/dP 7 meV per GPa, though a soft crystal's error per GPa can be many times that."}, "notes": ["The remaining notes are on the crystal's structure and ground state.", "The gap in r²SCAN is typically 20 to 30% too narrow, by our tests."], "structure": {"cell": {"a": 7.027, "b": 7.033, "c": 7.971, "alpha": 102.44, "beta": 95.27, "gamma": 90.71}, "sites": [["Na", "2i", 0.1579, 0.2444, 0.4459], ["Ca", "2i", 0.3572, 0.9049, 0.1441], ["Ca", "2i", 0.3588, 0.4159, 0.1528], ["H", "2i", 0.032, 0.1354, 0.1639], ["Si", "2i", 0.1536, 0.5466, 0.784], ["Si", "2i", 0.1637, 0.0989, 0.7797], ["Si", "2i", 0.3552, 0.7645, 0.5486], ["O", "2i", 0.0405, 0.9946, 0.1858], ["O", "2i", 0.0431, 0.3464, 0.1808], ["O", "2i", 0.1137, 0.3085, 0.7346], ["O", "2i", 0.2256, 0.5895, 0.6022], ["O", "2i", 0.2263, 0.9644, 0.5986], ["O", "2i", 0.3224, 0.6038, 0.9388], ["O", "2i", 0.3267, 0.1125, 0.936], ["O", "2i", 0.3746, 0.7132, 0.3458], ["O", "2i", 0.4461, 0.2028, 0.3296]], "relaxed_in": "r²SCAN", "starting_structure": "a measured one from the Crystallography Open Database"}, "values": {"gap_slope_with_pressure_meV_per_GPa": 56.7, "gap_slope_with_log_volume_eV": -5.16, "least_direct_gap_slope_with_log_volume_eV": -5.09, "hydrostatic_bulk_modulus_GPa": 90.9}, "ground_state": {"method": "r²SCAN", "program": "dft", "energy_above_hull_meV_per_atom": 0, "band_gap_eV": 5.67, "magnetic_order": "none"}, "notes_on_the_results": {"notes": ["With 2% less and more volume (steps of 0.02 in ln V), and the shape and atoms relaxed, the pressure changes by +1.91 and −1.73 GPa, which is a bulk modulus of 90.9 GPa. Each 1% of volume changes a by 0.38%, b by 0.22% and c by 0.38%, and the angles too.", "The r²SCAN gap changes by +102 meV when squeezed and by −104 meV when stretched, so dE/d ln V is −5.16 eV and dE/dP is 56.7 meV per GPa.", "The least direct gap changes by +101 meV when squeezed and by −103 meV when stretched, so its dE/d ln V is −5.09 eV and its dE/dP is 55.9 meV per GPa."]}, "run_times": {"this_property": ["r²SCAN relaxation in a fixed cell, 9 runs (32 atoms, 120 k-points): from 23 s (3 steps) to 1.8 min (7 steps) on 16 vCPUs, summing to 8.1 min.", "r²SCAN single point with band energies, 2 runs (32 atoms, 24 k-points): 26 s (bands at 50 k-points) and 74 s (bands at 78 k-points) on 4 vCPUs.", "r²SCAN single point with band energies (32 atoms, 24 k-points, bands at 50 k-points): 16 s on 16 vCPUs (AMD EPYC).", "Together these used 2.3 vCPU-hours."]}}